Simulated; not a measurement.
{"material": "amorphous Sb₃₉Ge₁₇Te₄₄", "family": "selector and phase-change alloys", "design": {"base": "Te", "second": "Sb", "second_percent": 39, "third": "Ge", "third_percent": 17, "fourth": null, "fourth_percent": 0}, "nominal_atomic_percent": {"Ge": 17.0, "Sb": 39.0, "Te": 44.0}, "method": "One cell of this glass, which learned potentials quenched from the melt and DFT then relaxed. One cell's values scatter about the glass's. The melts were cooled under a load, which was chosen to bring six trial glasses near their measured densities. So fast a quench leaves more disorder than a real glass has, and the composition may really crystallise or unmix. The cells were relaxed in r²SCAN+rVV10 at one k-point, without spin, first by VASP and then more tightly by our DFT code, which moved this cell's atoms by up to 2.15 Å. The density, the neighbours, the spectrum and HSE06's levels are our DFT code's, of the cells as it left them. The moduli, the formation energy and any dielectric constant are VASP's, of the cells as VASP had left them. A cell counts as relaxed if no force is over 0.15 eV/Å. A learned potential proposes how the ions follow a strain or a field, and directions in which it slides are pinned. That can leave one cell's modulus a fifth too high. The moduli are Voigt's averages, an upper bound. Neighbours are counted within 0.4 Å of the sum of their covalent radii but not across four-membered rings, and their means are over the atoms. The mean bond length averages each kind of bond's median. The formation energy is from the elements' crystals and molecules, whose runs had their own cutoff and k-meshes, with no correction. The electrons' responses are plain r²SCAN's. The spectrum is our DFT code's, of independent electrons on a 2×2×2 mesh, with the empty bands raised by HSE06's shift. Tauc's line is fitted where α is 100,000 to 400,000 per cm. The index is at 1550 nm, from that spectrum alone. The index leaves out the defects' absorption, below the Tauc gap or under 0.25 eV in r²SCAN. A nearly gapless cell's index can be a fifth from the others'. The gap between a cell's HSE06 levels is left out where its gap at Γ in r²SCAN+rVV10 is under 0.25 eV, as such a cell may have a lower state with spin.", "check_against_measurements": {"summary": "Against measurements on chalcogenide films and glasses, this method's mean error, and its root-mean-square error in a change, were: density 3% low and 4% (32 cases, and 1 with no value); Young's modulus 14% low and 20% (32 cases); index 7% high and 11% (18 cases); dielectric constant κ 4% high and 24% (8 cases, and 2 with no value); Tauc gap 22% low and 29% (27 cases). Over amorphous materials of all sorts, they were 1% high and 2% for 50 bond lengths, and 1% high and 13% for 53 coordination numbers. Between like materials the Tauc gap did no better than predicting no change. There were too few cases to judge dielectric constant κ. No formation energy or thermal conductivity was compared. The check didn't have our DFT code's relaxation, spectra and levels, so the errors with those are untested.", "properties": {"density": {"bar": "met", "least_change_taken_as_resolved": "10%"}, "Young's modulus": {"bar": "missed, with an error in a change of 20%, against a bar of 13% and 44% for predicting no change", "least_change_taken_as_resolved": "22%"}, "refractive index": {"bar": "missed, with an error in a change of 11%, against a bar of 3.5% and 22% for predicting no change", "least_change_taken_as_resolved": "13%"}, "mean bond length": {"bar": "missed, with an error in a change of 2.7% among films, against a bar of 2% and 22% for predicting no change", "least_change_taken_as_resolved": "4%"}, "mean coordination number": {"bar": "missed, with an error in a change of 13% (15% among films), against a bar of 10% and 69% for predicting no change", "least_change_taken_as_resolved": "17%"}}, "failed": {"Tauc gap, between like materials": "an error in a change of 29%, against a bar of 9% and 24% for predicting no change"}}, "atoms_in_the_cell": {"Ge": 17, "Sb": 40, "Te": 45}, "density_g_per_cm3": 5.827, "youngs_modulus_gpa": null, "mean_coordination": 2.882, "mean_bond_length_angstrom": 2.828, "formation_energy_ev_per_atom": 0.054, "refractive_index": 5.081, "tauc_gap_ev": 0.513, "bulk_modulus_gpa": null, "shear_modulus_gpa": null, "hse06_gap_between_levels_at_gamma_ev": null, "failures": ["It gave no response to a field. As VASP had left it, its gap in r²SCAN is under 0.25 eV, which is too narrow for a finite field."], "structure_from_the_learned_potential": {"cubic_cell_side_angstrom": 14.741, "positions_angstrom": {"Ge": [[4.82, 0.986, 14.423], [6.841, 12.447, 5.282], [6.116, 9.773, 5.97], [2.998, 8.815, 5.067], [4.069, 14.259, 3.085], [5.964, 14.083, 12.796], [13.952, 12.619, 8.675], [4.134, 5.718, 7.606], [5.879, 11.734, 1.247], [12.813, 9.736, 3.713], [9.797, 5.324, 6.497], [3.79, 7.766, 1.442], [6.038, 7.281, 10.402], [2.954, 12.688, 6.243], [8.39, 13.6, 3.66], [8.174, 9.979, 7.497], [2.359, 10.994, 1.559]], "Sb": [[0.414, 0.188, 11.889], [13.708, 2.705, 10.784], [0.803, 2.254, 5.335], [10.098, 12.281, 2.047], [2.094, 6.845, 11.818], [0.094, 11.488, 3.607], [1.88, 3.342, 0.353], [1.651, 12.281, 12.754], [13.519, 9.487, 11.366], [11.666, 3.988, 5.133], [0.752, 0.865, 1.399], [2.546, 4.312, 4.299], [4.75, 0.324, 8.477], [11.801, 9.432, 1.206], [9.026, 4.707, 12.695], [10.058, 1.825, 9.326], [9.894, 2.825, 3.066], [11.985, 6.295, 3.498], [13.138, 13.371, 4.949], [10.192, 6.667, 8.765], [8.327, 4.127, 9.796], [12.464, 3.157, 14.67], [6.191, 2.428, 10.805], [13.491, 14.716, 14.265], [10.029, 11.807, 10.52], [7.453, 4.117, 6.826], [9.681, 13.449, 14.074], [13.766, 2.587, 3.068], [3.93, 2.638, 2.293], [13.037, 7.059, 14.675], [9.25, 8.074, 1.227], [8.098, 1.316, 7.244], [6.843, 3.069, 13.687], [14.08, 4.348, 7.226], [9.064, 8.787, 13.156], [6.195, 12.656, 9.256], [10.513, 8.837, 6.814], [12.755, 5.553, 9.509], [8.821, 1.413, 0.21], [5.847, 4.706, 1.536]], "Te": [[11.36, 7.21, 12.292], [8.076, 9.709, 10.118], [12.727, 13.919, 10.669], [10.441, 5.108, 0.826], [6.904, 6.766, 13.054], [4.458, 10.828, 7.821], [12.023, 10.534, 8.925], [14.707, 7.613, 9.54], [0.576, 8.634, 13.66], [7.33, 11.93, 13.508], [1.562, 8.399, 2.701], [7.298, 3.535, 3.879], [1.204, 3.562, 9.314], [1.017, 10.628, 6.145], [6.839, 0.085, 1.964], [10.848, 2.129, 12.608], [9.22, 7.196, 4.724], [7.858, 0.079, 11.075], [5.296, 6.997, 3.372], [3.582, 5.871, 14.373], [6.263, 7.122, 7.101], [14.207, 11.999, 14.674], [4.364, 5.082, 10.181], [11.098, 11.279, 5.021], [12.565, 1.976, 7.877], [3.012, 2.123, 12.745], [8.632, 12.604, 7.338], [4.24, 3.378, 6.447], [11.202, 11.017, 13.003], [4.07, 13.347, 11.175], [3.845, 8.835, 10.952], [3.118, 13.706, 0.431], [4.385, 9.804, 14.666], [7.848, 10.289, 2.485], [14.29, 4.513, 12.998], [1.572, 14.431, 4.246], [0.92, 11.088, 10.153], [9.85, 0.62, 5.077], [13.454, 7.836, 5.397], [4.142, 11.485, 3.587], [1.99, 14.312, 8.206], [12.119, 14.453, 2.555], [5.421, 14.741, 5.606], [1.942, 6.771, 6.683], [14.691, 5.2, 2.438]]}}, "structure_relaxed_by_dft": {"cubic_cell_side_angstrom": 15.002, "positions_angstrom": {"Ge": [[4.967, 0.783, 14.581], [6.993, 12.524, 5.313], [6.265, 9.465, 6.285], [3.139, 9.28, 5.156], [4.028, 0.079, 3.081], [5.993, 14.118, 12.961], [13.815, 12.687, 8.616], [4.142, 5.602, 7.933], [6.029, 12.038, 1.417], [13.087, 9.898, 3.8], [10.04, 5.387, 6.547], [3.944, 8.011, 1.652], [5.784, 7.412, 10.791], [3.196, 12.95, 6.18], [8.561, 13.859, 3.754], [8.397, 10.006, 7.694], [2.419, 11.182, 1.662]], "Sb": [[14.58, 0.634, 11.571], [13.404, 3.264, 10.909], [0.604, 2.07, 5.323], [10.213, 12.522, 2.09], [1.583, 6.954, 11.695], [0.052, 11.725, 3.745], [1.865, 2.961, 0.314], [2.054, 13.846, 11.323], [14.094, 10.53, 12.21], [12.063, 4.156, 5.349], [0.514, 0.607, 1.177], [2.444, 4.075, 4.389], [5.37, 0.303, 8.53], [12.181, 9.69, 1.246], [9.123, 4.611, 12.854], [10.01, 1.799, 9.477], [10.419, 2.936, 3.29], [12.417, 6.344, 3.495], [13.195, 13.551, 4.964], [10.406, 6.721, 8.833], [8.37, 4.135, 10.002], [12.55, 3.199, 14.956], [6.322, 2.341, 11.035], [13.607, 14.725, 14.12], [10.112, 11.889, 10.818], [7.689, 4.114, 6.564], [9.823, 13.951, 14.489], [13.928, 2.357, 2.917], [3.975, 2.696, 2.337], [13.154, 7.16, 14.959], [9.658, 8.35, 1.405], [8.298, 1.37, 7.19], [6.91, 2.961, 13.904], [0.056, 4.877, 7.385], [9.351, 8.874, 13.568], [6.4, 12.736, 9.487], [10.787, 8.907, 6.983], [13.14, 5.949, 9.354], [8.862, 1.498, 0.464], [6.038, 5.288, 0.919]], "Te": [[11.531, 7.335, 12.606], [8.222, 9.759, 10.347], [12.491, 14.122, 10.484], [10.725, 5.2, 0.874], [7.065, 6.806, 13.597], [4.648, 11.046, 7.854], [12.128, 10.609, 9.283], [14.669, 8.217, 9.975], [0.602, 8.658, 13.905], [7.521, 12.28, 14.073], [1.702, 8.476, 2.926], [7.784, 3.796, 3.781], [1.023, 3.742, 9.79], [1.096, 10.867, 6.211], [6.938, 0.15, 2.146], [10.941, 2.174, 12.872], [9.402, 7.353, 4.926], [7.945, 14.921, 11.332], [5.818, 7.138, 3.196], [3.464, 6.054, 14.973], [6.253, 7.216, 7.905], [0.245, 12.389, 14.137], [4.42, 5.033, 10.523], [11.282, 11.436, 5.054], [12.374, 2.458, 8.119], [3.109, 1.877, 12.981], [8.653, 12.705, 7.48], [4.125, 3.334, 6.64], [11.18, 11.235, 13.368], [4.501, 12.221, 11.9], [3.501, 8.853, 10.922], [3.41, 13.821, 0.767], [4.512, 10.04, 0.086], [8.02, 10.437, 2.576], [14.445, 4.576, 13.364], [1.631, 14.635, 4.276], [0.921, 11.557, 10.055], [10.154, 0.617, 5.122], [13.801, 7.939, 5.398], [4.112, 11.523, 3.832], [2.561, 14.789, 8.573], [12.386, 14.468, 2.411], [5.457, 14.796, 5.682], [2.035, 6.965, 7.267], [14.815, 5.04, 2.364]]}}, "structure_as_vasp_had_left_it": {"cubic_cell_side_angstrom": 14.984, "positions_angstrom": {"Ge": [[4.938, 0.832, 14.561], [6.97, 12.6, 5.372], [6.392, 9.648, 6.147], [3.147, 9.067, 5.236], [4.103, 14.395, 3.088], [5.983, 14.172, 12.869], [14.126, 12.87, 8.932], [4.203, 5.876, 7.755], [6.071, 11.989, 1.228], [13.083, 9.817, 3.658], [9.927, 5.518, 6.543], [4.028, 7.982, 1.544], [5.824, 7.606, 10.708], [3.043, 12.972, 6.267], [8.501, 13.857, 3.689], [8.498, 10.166, 7.607], [2.504, 11.126, 1.609]], "Sb": [[0.384, 0.27, 12.017], [13.769, 2.844, 11.104], [0.834, 2.122, 5.362], [10.232, 12.598, 2.012], [1.677, 6.876, 11.632], [0.116, 11.639, 3.644], [1.974, 3.274, 0.402], [1.545, 12.679, 13.045], [13.558, 9.671, 11.592], [11.867, 4.187, 5.293], [0.688, 0.896, 1.372], [2.556, 4.23, 4.413], [4.894, 0.277, 8.526], [12.07, 9.677, 1.106], [9.133, 4.681, 12.891], [10.113, 1.793, 9.406], [10.215, 2.925, 3.262], [12.303, 6.366, 3.488], [13.221, 13.407, 4.956], [10.328, 6.807, 8.844], [8.551, 4.182, 9.96], [12.536, 3.214, 0.034], [6.371, 2.458, 10.931], [13.699, 0.015, 14.428], [10.15, 12.071, 10.701], [7.605, 4.214, 6.726], [9.85, 14.017, 14.389], [13.985, 2.503, 3.124], [4.011, 2.649, 2.409], [13.186, 7.181, 14.875], [9.551, 8.299, 1.272], [8.234, 1.433, 7.213], [6.864, 3.042, 13.852], [14.336, 4.294, 7.454], [9.283, 8.912, 13.406], [6.288, 12.822, 9.389], [10.861, 8.956, 6.917], [12.877, 5.646, 9.568], [8.805, 1.514, 0.417], [5.728, 4.841, 1.332]], "Te": [[11.478, 7.285, 12.533], [8.266, 9.949, 10.268], [12.898, 14.221, 10.875], [10.615, 5.203, 0.865], [7.182, 6.87, 13.359], [4.647, 11.037, 7.777], [12.186, 10.824, 9.084], [14.752, 7.779, 9.562], [0.503, 8.637, 13.722], [7.627, 12.306, 13.831], [1.78, 8.542, 2.827], [7.631, 3.8, 3.902], [1.13, 3.641, 9.638], [1.133, 10.826, 6.192], [6.877, 0.234, 2.125], [11.048, 2.21, 12.837], [9.363, 7.484, 4.885], [7.916, 0.039, 11.215], [5.72, 7.043, 3.269], [3.64, 6.104, 14.746], [6.379, 7.383, 7.787], [14.424, 12.283, 0.011], [4.442, 5.233, 10.345], [11.235, 11.337, 4.872], [12.755, 1.978, 8.163], [3.05, 2.036, 13.026], [8.788, 12.844, 7.399], [4.158, 3.487, 6.674], [11.426, 11.357, 13.111], [4.367, 12.578, 11.576], [3.445, 8.935, 10.952], [3.237, 13.857, 0.531], [4.577, 10.001, 14.942], [8.034, 10.483, 2.453], [14.478, 4.529, 13.363], [1.596, 14.551, 4.25], [0.779, 11.369, 10.563], [10.06, 0.647, 5.134], [13.811, 7.898, 5.336], [4.261, 11.671, 3.652], [2.215, 14.522, 8.38], [12.315, 14.647, 2.59], [5.476, 14.886, 5.721], [2.076, 7.03, 6.83], [14.755, 5.142, 2.37]]}}, "notes_on_the_results": {"why_null": "Values of hse06_gap_between_levels_at_gamma_ev that aren't known to be sound are left out. Values of youngs_modulus_gpa, bulk_modulus_gpa and shear_modulus_gpa that aren't known to be sound are left out."}, "run_times": ["melt and quench on a learned NEP in LAMMPS, and an anneal on PET-MAD-S 1.6, 6 runs (98 to 102 atoms): 743 to 1,766 s each on 4 vCPUs (AMD EPYC, Intel Xeon).", "r²SCAN+rVV10 relaxation in our DFT code, 4 runs (98 to 102 atoms): 56 to 362 s each on 8 vCPUs (AMD EPYC).", "r²SCAN optical spectrum and HSE06 levels in our DFT code, 4 runs (98 to 102 atoms): 160 to 199 s each on 16 vCPUs (AMD EPYC, Intel Xeon)."]}